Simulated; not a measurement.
{"material": "amorphous Ta₀.₇Si₀.₃O₂.₃₅ on GaN", "family": "amorphous insulators on GaN and silicon carbide", "design": {"channel": "GaN", "host": "Ta", "guest": "Si", "share": 0.3, "nitrogen": 0}, "what": "one periodic stack of amorphous Ta₀.₇Si₀.₃O₂.₃₅ and GaN(0001), with two interfaces", "formula": "Ga120Ta22H18N120O84Si10", "method": "Quenched from the melt with the learned potential PET-MAD, and partly relaxed in r²SCAN with the channel's inner planes held. The barriers use this stack's line-up, HSE06 edges for the channel, and dielectric-dependent PBE0 edges for the vibrating glass. The channel is two mirrored halves, whose backs are capped with hydrogen and face each other across a gap.", "check_against_measurements": {"summary": "Barriers for holes were compared with 18 photoemission values from three groups, mostly of simple oxides on GaN. A change of insulator within one group's values was 0.63 eV off, against 1.03 eV for predicting no change, but among the metal oxides alone it was hardly better than predicting no change. Barriers for electrons failed the same check (1.6 eV off, no better than no change), and oxynitrides, the interface's own dipole and the other properties are unchecked.", "properties": {"barrier for holes": {"bar": "missed, with an error in a change of 0.63 eV, where 0.5 was allowed and predicting no change gives 1.03", "least_change_taken_as_resolved": "0.65 eV"}}, "failed": {"barrier for electrons": "an error in a change of 1.63 eV, against a bar of 0.50 and 1.60 for predicting no change"}}, "known_limit": "Against 12 measured cases on GaN and SiC, ten of this method's conduction edges were within about 0.8 eV, as often high as low. MgO's was about 3 eV too low, and that of an oxide of Al and Ti 1.5 eV too high. So a change in the barrier for electrons between insulators was no better than predicting none.", "caveats": ["By our own rule, a cell is partly crystallised if its cations' strongest Bragg peak is over half a perfect crystal's. Glassy ones have 0.15 to 0.4 of it, and some lie between.", "The hybrid's gaps of these glasses can miss those of real films by about 2 eV either way. Silica's is 9.9 eV against a measured 8.9 (Afanas'ev and Stesmans, 2000), and MgO's barriers on GaN are 2.3 eV for holes and 0.1 for electrons, against a measured 1.2 and 2.8 (Supardan and colleagues, 2019)."], "against_photoemission": "This very pair wasn't compared. In the check's Ta₂O₅ on GaN, the insulator's conduction edge over the channel's valence edge is 0.78 eV above one group's measured value, and the barrier for holes is 0.44 eV above one group's measured value. This design may miss by another amount.", "quench_ps": 13.8, "partly_crystallised": false, "strongest_bragg_peak_of_the_cations": 0.281, "barriers_ev": {"electrons": 1.051, "holes": 1.983}, "r2scan_gap_at_one_k_point_ev": 2.262, "largest_force_left_ev_angstrom": 0.366, "structure_from_learned_potential": {"lattice_angstrom": [[9.567, 5.524, 0.0], [-9.567, 5.524, 0.0], [0.0, 0.0, 46.822]], "sites_fractional": [["Ga", 0.999, 0.503, 0.599], ["Ga", 0.1657, 0.8372, 0.5986], ["Ga", 0.9984, 0.0035, 0.6014], ["Ga", 0.1642, 0.3378, 0.5983], ["Ga", 0.3323, 0.6685, 0.5985], ["Ga", 0.3298, 0.1774, 0.5989], ["Ga", 0.5059, 0.507, 0.5996], ["Ga", 0.6634, 0.8341, 0.598], ["Ga", 0.4995, 0.0011, 0.5999], ["Ga", 0.6689, 0.3374, 0.5996], ["Ga", 0.8332, 0.6691, 0.597], ["Ga", 0.8338, 0.1719, 0.5996], ["N", 0.1665, 0.6691, 0.5855], ["N", 0.3335, 0.0083, 0.5873], ["N", 0.1601, 0.1692, 0.5851], ["N", 0.3365, 0.5032, 0.5859], ["N", 0.4956, 0.8346, 0.5842], ["N", 0.5029, 0.338, 0.5859], ["N", 0.6679, 0.67, 0.5846], ["N", 0.832, 0.0033, 0.5867], ["N", 0.6646, 0.1679, 0.5861], ["N", 0.8337, 0.5016, 0.5846], ["N", 0.0001, 0.8398, 0.5852], ["N", 0.998, 0.3372, 0.5846], ["Ga", 0.1666, 0.6666, 0.5438], ["Ga", 0.3339, 0.0014, 0.5446], ["Ga", 0.1651, 0.1664, 0.5438], ["Ga", 0.3342, 0.5005, 0.544], ["Ga", 0.4993, 0.8335, 0.5434], ["Ga", 0.5009, 0.3341, 0.5441], ["Ga", 0.6665, 0.6668, 0.5434], ["Ga", 0.8338, 0.0008, 0.5446], ["Ga", 0.6664, 0.1667, 0.5443], ["Ga", 0.8335, 0.4997, 0.5435], ["Ga", 0.0001, 0.835, 0.5439], ["Ga", 0.9995, 0.3337, 0.5436], ["N", 0.0, 0.5, 0.5301], ["N", 0.1667, 0.8333, 0.5301], ["N", 0.0, 0.0, 0.5301], ["N", 0.1667, 0.3333, 0.5301], ["N", 0.3333, 0.6667, 0.5301], ["N", 0.3333, 0.1667, 0.5301], ["N", 0.5, 0.5, 0.5301], ["N", 0.6667, 0.8333, 0.5301], ["N", 0.5, 0.0, 0.5301], ["N", 0.6667, 0.3333, 0.5301], ["N", 0.8333, 0.6667, 0.5301], ["N", 0.8333, 0.1667, 0.5301], ["Ga", 0.0, 0.5, 0.4883], ["Ga", 0.1667, 0.8333, 0.4883], ["Ga", 0.0, 0.0, 0.4883], ["Ga", 0.1667, 0.3333, 0.4883], ["Ga", 0.3333, 0.6667, 0.4883], ["Ga", 0.3333, 0.1667, 0.4883], ["Ga", 0.5, 0.5, 0.4883], ["Ga", 0.6667, 0.8333, 0.4883], ["Ga", 0.5, 0.0, 0.4883], ["Ga", 0.6667, 0.3333, 0.4883], ["Ga", 0.8333, 0.6667, 0.4883], ["Ga", 0.8333, 0.1667, 0.4883], ["N", 0.1667, 0.6667, 0.4746], ["N", 0.3333, 1.0, 0.4746], ["N", 0.1667, 0.1667, 0.4746], ["N", 0.3333, 0.5, 0.4746], ["N", 0.5, 0.8333, 0.4746], ["N", 0.5, 0.3333, 0.4746], ["N", 0.6667, 0.6667, 0.4746], ["N", 0.8333, 1.0, 0.4746], ["N", 0.6667, 0.1667, 0.4746], ["N", 0.8333, 0.5, 0.4746], ["N", 0.0, 0.8333, 0.4746], ["N", 1.0, 0.3333, 0.4746], ["Ga", 0.1667, 0.6667, 0.4328], ["Ga", 0.3333, 1.0, 0.4328], ["Ga", 0.1667, 0.1667, 0.4328], ["Ga", 0.3333, 0.5, 0.4328], ["Ga", 0.5, 0.8333, 0.4328], ["Ga", 0.5, 0.3333, 0.4328], ["Ga", 0.6667, 0.6667, 0.4328], ["Ga", 0.8333, 1.0, 0.4328], ["Ga", 0.6667, 0.1667, 0.4328], ["Ga", 0.8333, 0.5, 0.4328], ["Ga", 0.0, 0.8333, 0.4328], ["Ga", 1.0, 0.3333, 0.4328], ["N", 0.0, 0.5, 0.4192], ["N", 0.1667, 0.8333, 0.4192], ["N", 0.0, 0.0, 0.4192], ["N", 0.1667, 0.3333, 0.4192], ["N", 0.3333, 0.6667, 0.4192], ["N", 0.3333, 0.1667, 0.4192], ["N", 0.5, 0.5, 0.4192], ["N", 0.6667, 0.8333, 0.4192], ["N", 0.5, 0.0, 0.4192], ["N", 0.6667, 0.3333, 0.4192], ["N", 0.8333, 0.6667, 0.4192], ["N", 0.8333, 0.1667, 0.4192], ["Ga", 0.0, 0.5, 0.3774], ["Ga", 0.1667, 0.8333, 0.3774], ["Ga", 0.0, 0.0, 0.3774], ["Ga", 0.1667, 0.3333, 0.3774], ["Ga", 0.3333, 0.6667, 0.3774], ["Ga", 0.3333, 0.1667, 0.3774], ["Ga", 0.5, 0.5, 0.3774], ["Ga", 0.6667, 0.8333, 0.3774], ["Ga", 0.5, 0.0, 0.3774], ["Ga", 0.6667, 0.3333, 0.3774], ["Ga", 0.8333, 0.6667, 0.3774], ["Ga", 0.8333, 0.1667, 0.3774], ["N", 0.1667, 0.6667, 0.3637], ["N", 0.3333, 1.0, 0.3637], ["N", 0.1667, 0.1667, 0.3637], ["N", 0.3333, 0.5, 0.3637], ["N", 0.5, 0.8333, 0.3637], ["N", 0.5, 0.3333, 0.3637], ["N", 0.6667, 0.6667, 0.3637], ["N", 0.8333, 1.0, 0.3637], ["N", 0.6667, 0.1667, 0.3637], ["N", 0.8333, 0.5, 0.3637], ["N", 0.0, 0.8333, 0.3637], ["N", 1.0, 0.3333, 0.3637], ["H", 0.3333, 1.0, 0.3419], ["H", 0.1667, 0.1667, 0.3419], ["H", 0.3333, 0.5, 0.3419], ["H", 0.5, 0.8333, 0.3419], ["H", 0.6667, 0.6667, 0.3419], ["H", 0.6667, 0.1667, 0.3419], ["H", 0.8333, 0.5, 0.3419], ["H", 0.0, 0.8333, 0.3419], ["H", 1.0, 0.3333, 0.3419], ["Ga", 0.9997, 0.5012, 0.9998], ["Ga", 0.1738, 0.8364, 0.0027], ["Ga", 0.0025, 0.995, 0.9976], ["Ga", 0.1682, 0.3364, 0.0003], ["Ga", 0.3346, 0.6669, 0.0024], ["Ga", 0.3364, 0.1709, 0.9981], ["Ga", 0.4989, 0.5017, 0.001], ["Ga", 0.6652, 0.8326, 0.9999], ["Ga", 0.5, 0.9994, 0.0029], ["Ga", 0.6654, 0.3333, 0.9982], ["Ga", 0.8303, 0.6653, 0.0003], ["Ga", 0.8376, 0.1686, 0.0016], ["N", 0.166, 0.6662, 0.0145], ["N", 0.3375, 0.0076, 0.0148], ["N", 0.1656, 0.1653, 0.012], ["N", 0.3338, 0.4994, 0.0152], ["N", 0.5012, 0.8341, 0.015], ["N", 0.5021, 0.3353, 0.0132], ["N", 0.6657, 0.6672, 0.0147], ["N", 0.8375, 0.9992, 0.0123], ["N", 0.6693, 0.1698, 0.0141], ["N", 0.8302, 0.4981, 0.0131], ["N", 0.0008, 0.8304, 0.0135], ["N", 0.0016, 0.336, 0.014], ["Ga", 0.1661, 0.666, 0.0559], ["Ga", 0.3343, 0.0021, 0.056], ["Ga", 0.1666, 0.1661, 0.0544], ["Ga", 0.3336, 0.4995, 0.0561], ["Ga", 0.5006, 0.8332, 0.0561], ["Ga", 0.5006, 0.3334, 0.0549], ["Ga", 0.6663, 0.6665, 0.0556], ["Ga", 0.8343, 0.9994, 0.0548], ["Ga", 0.6675, 0.1682, 0.0555], ["Ga", 0.8324, 0.4993, 0.0549], ["Ga", 0.9994, 0.833, 0.0552], ["Ga", 0.0007, 0.3342, 0.0555], ["N", 0.0, 0.5, 0.0691], ["N", 0.1667, 0.8333, 0.0691], ["N", 0.0, 0.0, 0.0691], ["N", 0.1667, 0.3333, 0.0691], ["N", 0.3333, 0.6667, 0.0691], ["N", 0.3333, 0.1667, 0.0691], ["N", 0.5, 0.5, 0.0691], ["N", 0.6667, 0.8333, 0.0691], ["N", 0.5, 0.0, 0.0691], ["N", 0.6667, 0.3333, 0.0691], ["N", 0.8333, 0.6667, 0.0691], ["N", 0.8333, 0.1667, 0.0691], ["Ga", 0.0, 0.5, 0.1109], ["Ga", 0.1667, 0.8333, 0.1109], ["Ga", 0.0, 0.0, 0.1109], ["Ga", 0.1667, 0.3333, 0.1109], ["Ga", 0.3333, 0.6667, 0.1109], ["Ga", 0.3333, 0.1667, 0.1109], ["Ga", 0.5, 0.5, 0.1109], ["Ga", 0.6667, 0.8333, 0.1109], ["Ga", 0.5, 0.0, 0.1109], ["Ga", 0.6667, 0.3333, 0.1109], ["Ga", 0.8333, 0.6667, 0.1109], ["Ga", 0.8333, 0.1667, 0.1109], ["N", 0.1667, 0.6667, 0.1246], ["N", 0.3333, 1.0, 0.1246], ["N", 0.1667, 0.1667, 0.1246], ["N", 0.3333, 0.5, 0.1246], ["N", 0.5, 0.8333, 0.1246], ["N", 0.5, 0.3333, 0.1246], ["N", 0.6667, 0.6667, 0.1246], ["N", 0.8333, 1.0, 0.1246], ["N", 0.6667, 0.1667, 0.1246], ["N", 0.8333, 0.5, 0.1246], ["N", 0.0, 0.8333, 0.1246], ["N", 1.0, 0.3333, 0.1246], ["Ga", 0.1667, 0.6667, 0.1664], ["Ga", 0.3333, 1.0, 0.1664], ["Ga", 0.1667, 0.1667, 0.1664], ["Ga", 0.3333, 0.5, 0.1664], ["Ga", 0.5, 0.8333, 0.1664], ["Ga", 0.5, 0.3333, 0.1664], ["Ga", 0.6667, 0.6667, 0.1664], ["Ga", 0.8333, 1.0, 0.1664], ["Ga", 0.6667, 0.1667, 0.1664], ["Ga", 0.8333, 0.5, 0.1664], ["Ga", 0.0, 0.8333, 0.1664], ["Ga", 1.0, 0.3333, 0.1664], ["N", 0.0, 0.5, 0.1801], ["N", 0.1667, 0.8333, 0.1801], ["N", 0.0, 0.0, 0.1801], ["N", 0.1667, 0.3333, 0.1801], ["N", 0.3333, 0.6667, 0.1801], ["N", 0.3333, 0.1667, 0.1801], ["N", 0.5, 0.5, 0.1801], ["N", 0.6667, 0.8333, 0.1801], ["N", 0.5, 0.0, 0.1801], ["N", 0.6667, 0.3333, 0.1801], ["N", 0.8333, 0.6667, 0.1801], ["N", 0.8333, 0.1667, 0.1801], ["Ga", 0.0, 0.5, 0.2219], ["Ga", 0.1667, 0.8333, 0.2219], ["Ga", 0.0, 0.0, 0.2219], ["Ga", 0.1667, 0.3333, 0.2219], ["Ga", 0.3333, 0.6667, 0.2219], ["Ga", 0.3333, 0.1667, 0.2219], ["Ga", 0.5, 0.5, 0.2219], ["Ga", 0.6667, 0.8333, 0.2219], ["Ga", 0.5, 0.0, 0.2219], ["Ga", 0.6667, 0.3333, 0.2219], ["Ga", 0.8333, 0.6667, 0.2219], ["Ga", 0.8333, 0.1667, 0.2219], ["N", 0.1667, 0.6667, 0.2355], ["N", 0.3333, 1.0, 0.2355], ["N", 0.1667, 0.1667, 0.2355], ["N", 0.3333, 0.5, 0.2355], ["N", 0.5, 0.8333, 0.2355], ["N", 0.5, 0.3333, 0.2355], ["N", 0.6667, 0.6667, 0.2355], ["N", 0.8333, 1.0, 0.2355], ["N", 0.6667, 0.1667, 0.2355], ["N", 0.8333, 0.5, 0.2355], ["N", 0.0, 0.8333, 0.2355], ["N", 1.0, 0.3333, 0.2355], ["H", 0.3333, 1.0, 0.2573], ["H", 0.1667, 0.1667, 0.2573], ["H", 0.3333, 0.5, 0.2573], ["H", 0.5, 0.8333, 0.2573], ["H", 0.6667, 0.6667, 0.2573], ["H", 0.6667, 0.1667, 0.2573], ["H", 0.8333, 0.5, 0.2573], ["H", 0.0, 0.8333, 0.2573], ["H", 1.0, 0.3333, 0.2573], ["O", 0.1556, 0.6114, 0.7416], ["O", 0.876, 0.6779, 0.8728], ["Ta", 0.171, 0.5151, 0.6643], ["Ta", 0.6677, 0.1484, 0.9447], ["Ta", 0.3899, 0.3765, 0.6626], ["O", 0.4142, 0.0151, 0.6995], ["O", 0.8446, 0.2791, 0.8153], ["O", 0.0009, 0.5189, 0.6395], ["O", 0.1402, 0.8156, 0.6371], ["O", 0.3533, 0.2031, 0.9593], ["O", 0.4733, 0.6692, 0.9187], ["O", 0.743, 0.5845, 0.7939], ["O", 0.9794, 0.7186, 0.736], ["O", 0.7408, 0.2772, 0.8646], ["O", 0.3737, 0.0271, 0.7894], ["Ta", 0.9953, 0.5729, 0.7181], ["O", 0.8443, 0.6608, 0.6356], ["O", 0.0392, 0.2135, 0.8168], ["Ta", 0.8287, 0.4838, 0.8702], ["O", 0.1483, 0.1772, 0.7706], ["O", 0.6524, 0.1907, 0.7739], ["O", 0.9512, 0.9557, 0.8756], ["O", 0.6154, 0.9899, 0.7362], ["Ta", 0.2815, 0.52, 0.937], ["Ta", 0.9891, 0.7021, 0.66], ["O", 0.3102, 0.2466, 0.634], ["O", 0.9494, 0.9566, 0.7479], ["O", 0.8782, 0.4049, 0.7417], ["O", 0.9798, 0.8441, 0.6812], ["Ta", 0.601, 0.4696, 0.8146], ["Si", 0.4974, 0.8233, 0.6488], ["O", 0.8741, 0.4571, 0.9079], ["O", 0.6404, 0.2989, 0.9571], ["Si", 0.4951, 0.1712, 0.7752], ["O", 0.1781, 0.374, 0.9622], ["O", 0.4709, 0.3034, 0.6867], ["O", 0.8276, 0.1755, 0.962], ["O", 0.2264, 0.877, 0.9646], ["Ta", 0.4519, 0.339, 0.93], ["O", 0.2121, 0.0781, 0.6774], ["Ta", 0.0818, 0.1829, 0.7324], ["O", 0.3259, 0.3873, 0.9163], ["Si", 0.8247, 0.7931, 0.8753], ["O", 0.3183, 0.5525, 0.7739], ["O", 0.0235, 0.9602, 0.9586], ["O", 0.4357, 0.2215, 0.8979], ["Ta", 0.6453, 0.8852, 0.8312], ["O", 0.8535, 0.2187, 0.6379], ["Ta", 0.8264, 0.3342, 0.6621], ["O", 0.1308, 0.666, 0.6864], ["Ta", 0.6604, 0.6669, 0.939], ["O", 0.8627, 0.5259, 0.6867], ["O", 0.3026, 0.4731, 0.6814], ["Ta", 0.0289, 0.1275, 0.855], ["O", 0.3387, 0.6862, 0.6403], ["O", 0.5144, 0.2928, 0.7973], ["O", 0.027, 0.7085, 0.9251], ["O", 0.531, 0.8368, 0.8656], ["Si", 0.1677, 0.4945, 0.7594], ["O", 0.0473, 0.4309, 0.7855], ["O", 0.7527, 0.7783, 0.9062], ["O", 0.0706, 0.0153, 0.8255], ["Ta", 0.8455, 0.2771, 0.7715], ["Ta", 0.5799, 0.0107, 0.7011], ["O", 0.8188, 0.0802, 0.8539], ["Si", 0.2956, 0.1154, 0.8804], ["O", 0.0684, 0.898, 0.7829], ["O", 0.9992, 0.0904, 0.6964], ["O", 0.6963, 0.3457, 0.6387], ["O", 0.7204, 0.1957, 0.6897], ["Ta", 0.0567, 0.4041, 0.8301], ["O", 0.7982, 0.9501, 0.8032], ["O", 0.6619, 0.4547, 0.8513], ["O", 0.5271, 0.0038, 0.9638], ["Ta", 0.986, 0.035, 0.7895], ["O", 0.4947, 0.7599, 0.8082], ["O", 0.1579, 0.3985, 0.635], ["O", 0.6189, 0.8026, 0.6354], ["O", 0.3465, 0.8418, 0.9083], ["O", 0.9025, 0.1522, 0.7622], ["Si", 0.7472, 0.1721, 0.8422], ["O", 0.6443, 0.0478, 0.9107], ["O", 0.7231, 0.7784, 0.8488], ["O", 0.7956, 0.6616, 0.9617], ["Si", 0.3796, 0.5963, 0.8059], ["O", 0.2, 0.0013, 0.9045], ["Si", 0.0445, 0.01, 0.6724], ["O", 0.5229, 0.835, 0.683], ["O", 0.002, 0.0226, 0.6403], ["O", 0.6222, 0.4943, 0.9175], ["O", 0.2077, 0.1927, 0.8707], ["O", 0.1865, 0.9806, 0.7312], ["Ta", 0.5058, 0.8485, 0.9044], ["O", 0.491, 0.5052, 0.9609], ["O", 0.0107, 0.401, 0.6869], ["O", 0.4562, 0.5132, 0.8161], ["Ta", 0.2218, 0.9545, 0.8158], ["O", 0.9773, 0.508, 0.8467], ["O", 0.0533, 0.3153, 0.8642], ["Ta", 0.12, 0.8942, 0.9372], ["O", 0.3285, 0.6591, 0.964], ["O", 0.655, 0.8083, 0.9613], ["Si", 0.0454, 0.8787, 0.7477], ["O", 0.2449, 0.5415, 0.827], ["O", 0.52, 0.5113, 0.6395], ["Si", 0.0063, 0.5515, 0.9294], ["O", 0.1158, 0.3671, 0.737], ["O", 0.3133, 0.0482, 0.8511], ["O", 0.4552, 0.195, 0.7438], ["O", 0.2592, 0.253, 0.7195], ["O", 0.1385, 0.5357, 0.918], ["O", 0.9747, 0.5036, 0.9617], ["Ta", 0.3406, 0.1322, 0.7093], ["O", 0.612, 0.0436, 0.8276], ["O", 0.1815, 0.7859, 0.8229], ["O", 0.5028, 0.9664, 0.6382]]}, "structure_after_r2scan": {"lattice_angstrom": [[9.567, 5.524, 0.0], [-9.567, 5.524, 0.0], [0.0, 0.0, 46.822]], "sites_fractional": [["Ga", 0.0008, 0.5027, 0.5988], ["Ga", 0.167, 0.8356, 0.5987], ["Ga", 0.9991, 0.0027, 0.6014], ["Ga", 0.1676, 0.3368, 0.5994], ["Ga", 0.3334, 0.6677, 0.598], ["Ga", 0.3336, 0.1734, 0.5981], ["Ga", 0.5047, 0.5043, 0.5991], ["Ga", 0.6645, 0.833, 0.5986], ["Ga", 0.5008, 0.9996, 0.5997], ["Ga", 0.6705, 0.3365, 0.5999], ["Ga", 0.8348, 0.668, 0.5969], ["Ga", 0.8342, 0.1694, 0.5992], ["N", 0.1676, 0.6685, 0.5852], ["N", 0.3346, 0.0044, 0.5868], ["N", 0.1628, 0.1685, 0.5856], ["N", 0.3362, 0.5022, 0.5855], ["N", 0.4976, 0.8334, 0.5841], ["N", 0.5056, 0.3379, 0.5855], ["N", 0.6688, 0.6687, 0.585], ["N", 0.8326, 0.0015, 0.5865], ["N", 0.6659, 0.1671, 0.586], ["N", 0.8355, 0.5008, 0.5847], ["N", 0.0015, 0.8389, 0.5855], ["N", 0.002, 0.3366, 0.5855], ["Ga", 0.1667, 0.6667, 0.5437], ["Ga", 0.3339, 0.0006, 0.5443], ["Ga", 0.1652, 0.1666, 0.5441], ["Ga", 0.3337, 0.5002, 0.5439], ["Ga", 0.4996, 0.8334, 0.5434], ["Ga", 0.5015, 0.3344, 0.544], ["Ga", 0.6666, 0.6668, 0.5436], ["Ga", 0.8336, 0.0003, 0.5444], ["Ga", 0.6664, 0.1667, 0.5443], ["Ga", 0.8335, 0.4995, 0.5435], ["Ga", 0.0004, 0.8349, 0.544], ["Ga", 0.0005, 0.3338, 0.5439], ["N", 0.0, 0.5, 0.5301], ["N", 0.1667, 0.8333, 0.5301], ["N", 0.0, 0.0, 0.5301], ["N", 0.1667, 0.3333, 0.5301], ["N", 0.3333, 0.6667, 0.5301], ["N", 0.3333, 0.1667, 0.5301], ["N", 0.5, 0.5, 0.5301], ["N", 0.6667, 0.8333, 0.5301], ["N", 0.5, 0.0, 0.5301], ["N", 0.6667, 0.3333, 0.5301], ["N", 0.8333, 0.6667, 0.5301], ["N", 0.8333, 0.1667, 0.5301], ["Ga", 0.0, 0.5, 0.4883], ["Ga", 0.1667, 0.8333, 0.4883], ["Ga", 0.0, 0.0, 0.4883], ["Ga", 0.1667, 0.3333, 0.4883], ["Ga", 0.3333, 0.6667, 0.4883], ["Ga", 0.3333, 0.1667, 0.4883], ["Ga", 0.5, 0.5, 0.4883], ["Ga", 0.6667, 0.8333, 0.4883], ["Ga", 0.5, 0.0, 0.4883], ["Ga", 0.6667, 0.3333, 0.4883], ["Ga", 0.8333, 0.6667, 0.4883], ["Ga", 0.8333, 0.1667, 0.4883], ["N", 0.1667, 0.6667, 0.4746], ["N", 0.3333, 1.0, 0.4746], ["N", 0.1667, 0.1667, 0.4746], ["N", 0.3333, 0.5, 0.4746], ["N", 0.5, 0.8333, 0.4746], ["N", 0.5, 0.3333, 0.4746], ["N", 0.6667, 0.6667, 0.4746], ["N", 0.8333, 1.0, 0.4746], ["N", 0.6667, 0.1667, 0.4746], ["N", 0.8333, 0.5, 0.4746], ["N", 0.0, 0.8333, 0.4746], ["N", 1.0, 0.3333, 0.4746], ["Ga", 0.1667, 0.6667, 0.4328], ["Ga", 0.3333, 1.0, 0.4328], ["Ga", 0.1667, 0.1667, 0.4328], ["Ga", 0.3333, 0.5, 0.4328], ["Ga", 0.5, 0.8333, 0.4328], ["Ga", 0.5, 0.3333, 0.4328], ["Ga", 0.6667, 0.6667, 0.4328], ["Ga", 0.8333, 1.0, 0.4328], ["Ga", 0.6667, 0.1667, 0.4328], ["Ga", 0.8333, 0.5, 0.4328], ["Ga", 0.0, 0.8333, 0.4328], ["Ga", 1.0, 0.3333, 0.4328], ["N", 0.0, 0.5, 0.4192], ["N", 0.1667, 0.8333, 0.4192], ["N", 0.0, 0.0, 0.4192], ["N", 0.1667, 0.3333, 0.4192], ["N", 0.3333, 0.6667, 0.4192], ["N", 0.3333, 0.1667, 0.4192], ["N", 0.5, 0.5, 0.4192], ["N", 0.6667, 0.8333, 0.4192], ["N", 0.5, 0.0, 0.4192], ["N", 0.6667, 0.3333, 0.4192], ["N", 0.8333, 0.6667, 0.4192], ["N", 0.8333, 0.1667, 0.4192], ["Ga", 0.0, 0.5, 0.3774], ["Ga", 0.1667, 0.8333, 0.3774], ["Ga", 0.0, 0.0, 0.3774], ["Ga", 0.1667, 0.3333, 0.3774], ["Ga", 0.3333, 0.6667, 0.3774], ["Ga", 0.3333, 0.1667, 0.3774], ["Ga", 0.5, 0.5, 0.3774], ["Ga", 0.6667, 0.8333, 0.3774], ["Ga", 0.5, 0.0, 0.3774], ["Ga", 0.6667, 0.3333, 0.3774], ["Ga", 0.8333, 0.6667, 0.3774], ["Ga", 0.8333, 0.1667, 0.3774], ["N", 0.1667, 0.6667, 0.3637], ["N", 0.3333, 1.0, 0.3637], ["N", 0.1667, 0.1667, 0.3637], ["N", 0.3333, 0.5, 0.3637], ["N", 0.5, 0.8333, 0.3637], ["N", 0.5, 0.3333, 0.3637], ["N", 0.6667, 0.6667, 0.3637], ["N", 0.8333, 1.0, 0.3637], ["N", 0.6667, 0.1667, 0.3637], ["N", 0.8333, 0.5, 0.3637], ["N", 0.0, 0.8333, 0.3637], ["N", 1.0, 0.3333, 0.3637], ["H", 0.3333, 1.0, 0.3419], ["H", 0.1667, 0.1667, 0.3419], ["H", 0.3333, 0.5, 0.3419], ["H", 0.5, 0.8333, 0.3419], ["H", 0.6667, 0.6667, 0.3419], ["H", 0.6667, 0.1667, 0.3419], ["H", 0.8333, 0.5, 0.3419], ["H", 0.0, 0.8333, 0.3419], ["H", 1.0, 0.3333, 0.3419], ["Ga", 0.9977, 0.4985, 0.9997], ["Ga", 0.1714, 0.8337, 0.0029], ["Ga", 0.001, 0.9933, 0.9975], ["Ga", 0.1668, 0.3337, 0.0004], ["Ga", 0.3329, 0.6641, 0.0017], ["Ga", 0.3345, 0.1683, 0.9987], ["Ga", 0.4978, 0.4989, 0.0013], ["Ga", 0.6638, 0.83, 0.999], ["Ga", 0.4986, 0.9971, 0.0027], ["Ga", 0.6632, 0.3302, 0.9982], ["Ga", 0.8291, 0.6634, 0.0004], ["Ga", 0.8354, 0.1662, 0.0013], ["N", 0.1648, 0.6636, 0.0142], ["N", 0.3357, 0.0044, 0.0146], ["N", 0.164, 0.1631, 0.0122], ["N", 0.3327, 0.4975, 0.015], ["N", 0.5, 0.8314, 0.0144], ["N", 0.5009, 0.3328, 0.0134], ["N", 0.6645, 0.6656, 0.0145], ["N", 0.8353, 0.9968, 0.012], ["N", 0.6676, 0.1674, 0.014], ["N", 0.8287, 0.4958, 0.013], ["N", 0.9994, 0.8288, 0.0136], ["N", 0.9998, 0.3334, 0.0138], ["Ga", 0.1661, 0.6657, 0.0558], ["Ga", 0.3341, 0.0017, 0.056], ["Ga", 0.1661, 0.1659, 0.0546], ["Ga", 0.3334, 0.4995, 0.056], ["Ga", 0.5005, 0.8328, 0.0558], ["Ga", 0.5006, 0.3332, 0.0551], ["Ga", 0.6662, 0.6666, 0.0556], ["Ga", 0.8338, 0.999, 0.0546], ["Ga", 0.6672, 0.1679, 0.0555], ["Ga", 0.8321, 0.4991, 0.0549], ["Ga", 0.9993, 0.8329, 0.0553], ["Ga", 0.0003, 0.3338, 0.0554], ["N", 0.0, 0.5, 0.0691], ["N", 0.1667, 0.8333, 0.0691], ["N", 0.0, 0.0, 0.0691], ["N", 0.1667, 0.3333, 0.0691], ["N", 0.3333, 0.6667, 0.0691], ["N", 0.3333, 0.1667, 0.0691], ["N", 0.5, 0.5, 0.0691], ["N", 0.6667, 0.8333, 0.0691], ["N", 0.5, 0.0, 0.0691], ["N", 0.6667, 0.3333, 0.0691], ["N", 0.8333, 0.6667, 0.0691], ["N", 0.8333, 0.1667, 0.0691], ["Ga", 0.0, 0.5, 0.1109], ["Ga", 0.1667, 0.8333, 0.1109], ["Ga", 0.0, 0.0, 0.1109], ["Ga", 0.1667, 0.3333, 0.1109], ["Ga", 0.3333, 0.6667, 0.1109], ["Ga", 0.3333, 0.1667, 0.1109], ["Ga", 0.5, 0.5, 0.1109], ["Ga", 0.6667, 0.8333, 0.1109], ["Ga", 0.5, 0.0, 0.1109], ["Ga", 0.6667, 0.3333, 0.1109], ["Ga", 0.8333, 0.6667, 0.1109], ["Ga", 0.8333, 0.1667, 0.1109], ["N", 0.1667, 0.6667, 0.1246], ["N", 0.3333, 1.0, 0.1246], ["N", 0.1667, 0.1667, 0.1246], ["N", 0.3333, 0.5, 0.1246], ["N", 0.5, 0.8333, 0.1246], ["N", 0.5, 0.3333, 0.1246], ["N", 0.6667, 0.6667, 0.1246], ["N", 0.8333, 1.0, 0.1246], ["N", 0.6667, 0.1667, 0.1246], ["N", 0.8333, 0.5, 0.1246], ["N", 0.0, 0.8333, 0.1246], ["N", 1.0, 0.3333, 0.1246], ["Ga", 0.1667, 0.6667, 0.1664], ["Ga", 0.3333, 1.0, 0.1664], ["Ga", 0.1667, 0.1667, 0.1664], ["Ga", 0.3333, 0.5, 0.1664], ["Ga", 0.5, 0.8333, 0.1664], ["Ga", 0.5, 0.3333, 0.1664], ["Ga", 0.6667, 0.6667, 0.1664], ["Ga", 0.8333, 1.0, 0.1664], ["Ga", 0.6667, 0.1667, 0.1664], ["Ga", 0.8333, 0.5, 0.1664], ["Ga", 0.0, 0.8333, 0.1664], ["Ga", 1.0, 0.3333, 0.1664], ["N", 0.0, 0.5, 0.1801], ["N", 0.1667, 0.8333, 0.1801], ["N", 0.0, 0.0, 0.1801], ["N", 0.1667, 0.3333, 0.1801], ["N", 0.3333, 0.6667, 0.1801], ["N", 0.3333, 0.1667, 0.1801], ["N", 0.5, 0.5, 0.1801], ["N", 0.6667, 0.8333, 0.1801], ["N", 0.5, 0.0, 0.1801], ["N", 0.6667, 0.3333, 0.1801], ["N", 0.8333, 0.6667, 0.1801], ["N", 0.8333, 0.1667, 0.1801], ["Ga", 0.0, 0.5, 0.2219], ["Ga", 0.1667, 0.8333, 0.2219], ["Ga", 0.0, 0.0, 0.2219], ["Ga", 0.1667, 0.3333, 0.2219], ["Ga", 0.3333, 0.6667, 0.2219], ["Ga", 0.3333, 0.1667, 0.2219], ["Ga", 0.5, 0.5, 0.2219], ["Ga", 0.6667, 0.8333, 0.2219], ["Ga", 0.5, 0.0, 0.2219], ["Ga", 0.6667, 0.3333, 0.2219], ["Ga", 0.8333, 0.6667, 0.2219], ["Ga", 0.8333, 0.1667, 0.2219], ["N", 0.1667, 0.6667, 0.2355], ["N", 0.3333, 1.0, 0.2355], ["N", 0.1667, 0.1667, 0.2355], ["N", 0.3333, 0.5, 0.2355], ["N", 0.5, 0.8333, 0.2355], ["N", 0.5, 0.3333, 0.2355], ["N", 0.6667, 0.6667, 0.2355], ["N", 0.8333, 1.0, 0.2355], ["N", 0.6667, 0.1667, 0.2355], ["N", 0.8333, 0.5, 0.2355], ["N", 0.0, 0.8333, 0.2355], ["N", 1.0, 0.3333, 0.2355], ["H", 0.3333, 1.0, 0.2573], ["H", 0.1667, 0.1667, 0.2573], ["H", 0.3333, 0.5, 0.2573], ["H", 0.5, 0.8333, 0.2573], ["H", 0.6667, 0.6667, 0.2573], ["H", 0.6667, 0.1667, 0.2573], ["H", 0.8333, 0.5, 0.2573], ["H", 0.0, 0.8333, 0.2573], ["H", 1.0, 0.3333, 0.2573], ["O", 0.1496, 0.6183, 0.7456], ["O", 0.8704, 0.654, 0.8721], ["Ta", 0.1732, 0.5142, 0.6666], ["Ta", 0.6606, 0.1417, 0.9438], ["Ta", 0.3605, 0.3679, 0.6596], ["O", 0.4057, 0.04, 0.6914], ["O", 0.8538, 0.2589, 0.8169], ["O", 0.0086, 0.5117, 0.6392], ["O", 0.1418, 0.8082, 0.6375], ["O", 0.3492, 0.1948, 0.96], ["O", 0.4725, 0.6525, 0.9188], ["O", 0.753, 0.4429, 0.7914], ["O", 0.9625, 0.7182, 0.7379], ["O", 0.7413, 0.2566, 0.865], ["O", 0.3622, 0.9803, 0.7888], ["Ta", 0.9944, 0.582, 0.7212], ["O", 0.8468, 0.6552, 0.6357], ["O", 0.0455, 0.196, 0.8203], ["Ta", 0.83, 0.4621, 0.8693], ["O", 0.1052, 0.1887, 0.772], ["O", 0.6372, 0.1748, 0.7756], ["O", 0.9591, 0.9353, 0.8776], ["O", 0.5474, 0.985, 0.7353], ["Ta", 0.2787, 0.5086, 0.9365], ["Ta", 0.9897, 0.6962, 0.66], ["O", 0.3307, 0.2266, 0.6346], ["O", 0.9542, 0.9605, 0.7489], ["O", 0.8728, 0.4187, 0.7421], ["O", 0.9793, 0.8387, 0.6809], ["Ta", 0.6018, 0.4155, 0.8113], ["Si", 0.4934, 0.8185, 0.6488], ["O", 0.8704, 0.4396, 0.9076], ["O", 0.6332, 0.2923, 0.9571], ["Si", 0.4731, 0.1307, 0.7752], ["O", 0.1766, 0.3649, 0.9621], ["O", 0.4389, 0.3183, 0.6905], ["O", 0.8174, 0.1665, 0.9617], ["O", 0.2134, 0.8633, 0.9642], ["Ta", 0.4524, 0.3279, 0.9308], ["O", 0.194, 0.091, 0.6784], ["Ta", 0.0376, 0.1785, 0.7319], ["O", 0.325, 0.3742, 0.9168], ["Si", 0.8276, 0.7753, 0.8749], ["O", 0.3184, 0.5445, 0.7718], ["O", 0.0171, 0.9559, 0.9586], ["O", 0.4417, 0.2059, 0.8996], ["Ta", 0.6485, 0.867, 0.8309], ["O", 0.8518, 0.2071, 0.6378], ["Ta", 0.8281, 0.3232, 0.6621], ["O", 0.1342, 0.6535, 0.6882], ["Ta", 0.6588, 0.6564, 0.9389], ["O", 0.8739, 0.5233, 0.6872], ["O", 0.3031, 0.4854, 0.6851], ["Ta", 0.0348, 0.112, 0.8581], ["O", 0.3368, 0.6802, 0.6394], ["O", 0.4693, 0.2339, 0.8016], ["O", 0.0195, 0.6937, 0.9243], ["O", 0.5428, 0.8192, 0.8659], ["Si", 0.163, 0.4924, 0.7598], ["O", 0.0486, 0.4254, 0.7869], ["O", 0.7478, 0.7618, 0.9049], ["O", 0.0795, 0.0026, 0.8275], ["Ta", 0.8288, 0.2951, 0.7739], ["Ta", 0.5531, 0.0097, 0.6988], ["O", 0.8238, 0.0606, 0.8553], ["Si", 0.3024, 0.0972, 0.8819], ["O", 0.0803, 0.902, 0.7826], ["O", 0.9674, 0.0744, 0.6964], ["O", 0.7034, 0.3445, 0.6387], ["O", 0.7155, 0.1884, 0.6897], ["Ta", 0.0666, 0.3853, 0.8305], ["O", 0.8042, 0.9446, 0.8019], ["O", 0.6576, 0.4282, 0.8491], ["O", 0.5206, 0.9998, 0.9634], ["Ta", 0.9938, 0.0267, 0.7919], ["O", 0.4966, 0.7356, 0.8091], ["O", 0.1913, 0.38, 0.6388], ["O", 0.62, 0.8038, 0.6361], ["O", 0.348, 0.8195, 0.9051], ["O", 0.8698, 0.1738, 0.7556], ["Si", 0.7545, 0.1533, 0.843], ["O", 0.6395, 0.0349, 0.9107], ["O", 0.7376, 0.7682, 0.8469], ["O", 0.7991, 0.6599, 0.9615], ["Si", 0.3936, 0.5706, 0.8024], ["O", 0.207, 0.9838, 0.9061], ["Si", 0.0273, 0.0037, 0.6728], ["O", 0.5064, 0.8307, 0.6833], ["O", 0.9881, 0.0109, 0.6402], ["O", 0.6213, 0.4846, 0.9177], ["O", 0.2153, 0.1757, 0.8727], ["O", 0.1863, 0.9604, 0.7289], ["Ta", 0.5108, 0.8342, 0.9044], ["O", 0.4935, 0.4965, 0.9612], ["O", 0.0099, 0.3759, 0.6838], ["O", 0.4987, 0.5077, 0.8035], ["Ta", 0.2217, 0.9342, 0.8175], ["O", 0.9843, 0.4891, 0.8478], ["O", 0.0588, 0.2999, 0.8661], ["Ta", 0.1055, 0.8795, 0.9374], ["O", 0.3267, 0.6489, 0.9633], ["O", 0.6519, 0.8016, 0.9603], ["Si", 0.0498, 0.8827, 0.7472], ["O", 0.2637, 0.498, 0.8256], ["O", 0.5012, 0.5054, 0.639], ["Si", 0.0018, 0.5388, 0.9291], ["O", 0.1106, 0.3767, 0.735], ["O", 0.3183, 0.0278, 0.8528], ["O", 0.4341, 0.176, 0.7458], ["O", 0.2149, 0.2184, 0.7248], ["O", 0.1344, 0.5235, 0.9178], ["O", 0.9702, 0.4923, 0.9615], ["Ta", 0.3275, 0.1397, 0.7098], ["O", 0.6182, 0.0259, 0.8282], ["O", 0.1594, 0.7614, 0.8251], ["O", 0.4996, 0.9621, 0.638]]}, "definitions": "The barrier for holes is the channel's valence edge less the insulator's, and that for electrons is the insulator's conduction edge less the channel's. By our own rule, the glass's valence edge passes over one filled level for every 20 anions, which in oxides usually puts it 0.2 to 0.7 eV under the highest, and with nitrogen can put it further. Its conduction edge passes over up to as many empty levels that are spread over fewer than ten atoms.", "run_times": ["r²SCAN and HSE06 on the channel's crystal (4 atoms): 11 s on 16 vCPUs (Intel Xeon).", "melt, quench and vibrations of the glass with PET-MAD, 6 runs (104 atoms): 1,249 to 1,874 s each on 4 vCPUs (AMD EPYC, Intel Xeon).", "r²SCAN relaxation of the glass in the DFT code, 6 runs (104 atoms): 142 to 403 s each on 16 vCPUs (AMD EPYC, Intel Xeon).", "levels of the glass in the DFT code, once with HSE06 and twice with dielectric-dependent PBE0, 6 runs (104 atoms): 232 to 567 s each on 16 vCPUs (AMD EPYC, Intel Xeon).", "melt and quench of the insulator on the channel with PET-MAD, 10 runs (284 atoms): 684 to 1,584 s each on 16 vCPUs (AMD EPYC, Intel Xeon).", "r²SCAN relaxation of the stack in the DFT code, 10 runs (374 atoms): 424 to 780 s each on 16 vCPUs (AMD EPYC)."]}